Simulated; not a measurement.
{"formula": "Mn3Co", "space_group": "I4/mmm", "property": "magnetic moments under pressure", "method": {"name": "r²SCAN, from cells of slightly less and more volume with the shape and atoms relaxed, at 0 K", "program": "dft", "known_error": "In our tests of r²SCAN on three strongly magnetic metals, the net moment's fall with pressure was within 12% of the measured one in two of them, but three times too small in YFe₂, and in 29 crystals whose d ln m/d ln V was 1 or more, another meta-GGA found no magnetic order in half, and typically differed by a factor of two in the rest."}, "notes": ["r²SCAN can give V, Cr or Mn moments that are too large, or that the real metal lacks, and may then make it far too soft. In one test, on ten metals in which a third or more of the atoms were of those elements and had at least 1 μB, three bulk moduli were 24 to 43% below the measured ones, and the rest within 18%.", "The remaining notes are on the crystal's structure and ground state.", "r²SCAN puts the magnetic metals Cr, Fe and Co too low in energy beside many of their compounds, so one that has been made can seem unstable, most of all where that element is among its competing phases.", "r²SCAN can give a metal moments that are too large, or that the real one lacks, and can choose the wrong order.", "r²SCAN's large moments on Mn made several metals' volumes over 5% too large in our tests."], "caution": "The crystal's structure or ground state is in some doubt; see the notes after the results.", "values": {"log_moment_slope_with_log_volume": 0.73, "hydrostatic_bulk_modulus_GPa": 105}, "structure": {"cell": {"a": 4.038, "c": 12.724}, "sites": [["Mn", "4c", 0, 0.5, 0], ["Mn", "4d", 0, 0.5, 0.25], ["Mn", "4e", 0, 0, 0.1302], ["Co", "4e", 0, 0, 0.3769]], "relaxed_in": "r²SCAN", "starting_structure": "a calculated one from the Alexandria database"}, "ground_state": {"method": "r²SCAN", "program": "dft", "energy_above_hull_meV_per_atom": 71, "magnetic_order": "ferrimagnetic"}, "notes_on_the_results": {"notes": ["With 2% less and more volume (steps of 0.02 in ln V), and the shape and atoms relaxed, in the same magnetic order, the pressure changes by +2.18 and −2.02 GPa, which is a bulk modulus of 105 GPa. Each 1% of volume changes a by 0.33% and c by 0.33%.", "The integral of the spin density's size, which is 3.18 μB per atom, changes by −1.50% when squeezed and by +1.42% when stretched, so d ln m/d ln V is 0.73. The net moment changes by −0.021 and +0.016 μB per formula unit.", "The remaining notes are on the crystal's structure and ground state.", "The crystal's relaxation moved far from the starting structure.", "Another structure of this formula, one from the Materials Project in space group Cmcm, lies 7 meV per atom below the crystal."]}, "run_times": {"this_property": ["r²SCAN relaxation in a fixed cell, 5 runs (8 atoms, 864 k-points, spin-polarised): from 14 s (1 step) to 33 s (3 steps) on 16 vCPUs (AMD EPYC), summing to 1.9 min."]}}